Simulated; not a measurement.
{"formula": "CsCaTiF6", "space_group": "C2/m", "property": "band gap", "method": {"name": "HSE06, without phonons or spin–orbit coupling", "program": "dft", "known_error": "In our tests on 44 magnetic insulators of 3d metals, HSE06 missed the measured gap, mostly an edge of absorption, by 0.7 eV on average, and was usually too wide."}, "notes": ["The least direct gap is taken within one spin.", "Excitations within a partly filled d shell can absorb light far below this gap.", "Coordinates of k are in the reciprocal axes of the conventional cell.", "The remaining notes are on the crystal's structure and ground state.", "r²SCAN+U can choose the wrong magnetic order, or give one to a crystal that really has none.", "A U can give moments to a compound with one d electron that really has none, as it does the metal SrVO₃, and VO₂, whose ions really pair.", "With a U, an order of the d orbitals can distort a crystal far more than it really does."], "caution": "The crystal's structure or ground state is in some doubt; see the notes after the results.", "structure": {"cell": {"a": 13.228, "b": 7.862, "c": 7.813, "beta": 125.59}, "sites": [["Cs", "4i", 0.3648, 0, 0.6136], ["Ca", "4e", 0.25, 0.25, 0], ["Ti", "2a", 0, 0, 0], ["Ti", "2c", 0, 0, 0.5], ["F", "4i", 0.0375, 0, 0.2868], ["F", "4i", 0.345, 0, 0.1034], ["F", "8j", 0.1239, 0.1805, 0.0963], ["F", "8j", 0.1296, 0.1717, 0.6577]], "relaxed_in": "r²SCAN+U (U = 1.4 eV on Ti)", "starting_structure": "a calculated one from the Alexandria database"}, "values": {"band_gap_eV": 3.32, "gap_type": "indirect", "valence_top_at": "zone-boundary point k = (0, 0, 0.5)", "conduction_bottom_at": "Γ", "least_direct_gap_eV": 3.37, "least_direct_gap_at": "zone-boundary point k = (0, 0, 0.5)", "sizes_of_the_largest_moments_within_atomic_spheres_μB": {"Ti": 0.72}}, "ground_state": {"method": "r²SCAN+U", "program": "dft", "energy_above_hull_meV_per_atom": 43, "band_gap_eV": 2.03, "magnetic_order": "ferromagnetic", "kind_of_order_is_decided_in_this_method": false}, "notes_on_the_results": {"notes": ["Both edges belong to the majority spin.", "The remaining notes are on the crystal's structure and ground state.", "The crystal's relaxation began in space group Imma with 18 atoms in the primitive cell, and didn't keep that symmetry.", "The magnetic order is undecided, since the lowest states are too close to rank with confidence."]}, "run_times": {"this_property": ["HSE06 single point with band energies (18 atoms, 3×3×3 k-mesh, bands at 5 k-points, spin-polarised): 93 s on 16 vCPUs (Intel Xeon)."]}}